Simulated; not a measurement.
{"property": "segregation of a dopant, solute or vacancy to a planar fault", "host": "Pt", "host_structure": "fcc", "fault": "coherent twin boundary on (1 1 1)", "guest": "Ta on a site of Pt", "series": ["Guests on sites of Pt at the coherent twin boundary on (1 1 1) in fcc Pt"], "definition": "A segregation energy is that of the cell with the guest at a site, less that with it at the reference, 9.1 Å from the fault's middle. A negative one means that the fault binds the guest.", "method": "r²SCAN, with plane waves and PAW, in a fixed periodic cell of 192 sites, in which the faults lie 18 Å apart and the guest 9.7 Å from its images. The learned potential PET-MAD, which knows no charge, relaxed 15 starts, with the guest or its neighbours pushed off each site. r²SCAN relaxed every atom, from each ideal site, keeping each start's symmetry. The plane waves faded out smoothly about a cutoff of 570 eV, with Gaussian smearing of 0.2 eV, and energies are taken to zero width. It was relaxed on 4×4×1 k-points, and its energy is on 7×7×2. The DFT code's search for lower electronic states ran on each final structure, on the coarser mesh, and included magnetic ones. PBEsol and RPBE repeated the main sites as single points on r²SCAN's structures, at 330 and 330 eV. The structures were scaled by 0.994 for PBEsol and 1.013 for RPBE, which brings the pure host to that functional's own volume. There is no spin–orbit coupling, and no vibration or temperature. Neighbours are listed out to 3.40 Å, or to 1.22 times the nearest one's distance if that is more.", "known_errors": "No segregation energy has been checked directly. The changes that they imply in an intrinsic fault's energy missed their check against four measured alloys of Cu and Ag, with 5 to 10% of solute: all fell, as measured, but the median error was 75% (8 mJ/m²), and the three of Cu fell too far. Wider or longer cells, or denser k-meshes, moved the energies of ten substitutional solutes in nonmagnetic elemental metals by 0.005 eV (5%) on average, and at most by 0.02. Larger cells weren't tried in compounds. A search with three times the starts and no symmetry changed one of 13 cases drawn at random, none of them an interstitial, by over 0.01 eV. That was Ni in TiN, by 0.06, which can leave its site in several directions. A metal's expansion is an estimate, corrected by the finer mesh's stress and a guessed stiffness, and can differ by 0.05 Å from its relaxed structure's.", "doubts": ["Some of these results are doubtful; see the notes after them."], "segregation_energy_on_the_site_nearest_the_fault's_middle_eV": {"r2SCAN": -0.04, "PBEsol": -0.046, "RPBE": -0.038}, "agreement": "The methods agree on the sign. They span 0.008, or 19% of their mean size.", "lowest_site_near_the_fault": {"height_ang": -2.3, "segregation_energy_eV": {"r2SCAN": -0.045, "PBEsol": -0.059, "RPBE": -0.046}}, "sites": [{"height_ang": 0.0, "segregation_energy_eV": {"r2SCAN": -0.04, "PBEsol": -0.046, "RPBE": -0.038}, "r2SCAN": {"without_the_guest": {"stacking": "hexagonal", "neighbours_ang": "6 Pt at 2.787, 6 Pt at 2.808", "bader_charge_e": -0.01}, "neighbours_ang": "6 Pt at 2.751, 6 Pt at 2.759", "move_off_the_site_ang": 0.0, "bader_charge_e": 1.92, "segregation_on_the_coarser_mesh_eV": -0.037}}, {"height_ang": -2.3, "segregation_energy_eV": {"r2SCAN": -0.045, "PBEsol": -0.059, "RPBE": -0.046}, "r2SCAN": {"without_the_guest": {"stacking": "cubic", "neighbours_ang": "9 Pt at 2.786, 3 Pt at 2.808", "bader_charge_e": 0.0}, "neighbours_ang": "9 Pt at 2.753, 3 Pt at 2.765", "move_off_the_site_ang": 0.04, "bader_charge_e": 1.92, "segregation_on_the_coarser_mesh_eV": -0.038}}, {"height_ang": -4.57, "segregation_energy_eV": {"r2SCAN": -0.039}, "r2SCAN": {"without_the_guest": {"stacking": "cubic", "neighbours_ang": "12 Pt at 2.786", "bader_charge_e": 0.0}, "neighbours_ang": "3 Pt at 2.740, 9 Pt at 2.752", "move_off_the_site_ang": 0.01, "bader_charge_e": 1.93, "segregation_on_the_coarser_mesh_eV": -0.042}}, {"height_ang": -6.85, "segregation_energy_eV": {"r2SCAN": -0.018}, "r2SCAN": {"without_the_guest": {"stacking": "cubic", "neighbours_ang": "12 Pt at 2.787", "bader_charge_e": 0.0}, "neighbours_ang": "6 Pt at 2.745, 6 Pt at 2.753", "move_off_the_site_ang": 0.0, "bader_charge_e": 1.92, "segregation_on_the_coarser_mesh_eV": -0.014}}, {"height_ang": -9.12, "role": "the reference", "stands_at_eV": 0.0, "r2SCAN": {"without_the_guest": {"stacking": "cubic", "neighbours_ang": "12 Pt at 2.787", "bader_charge_e": 0.0}, "neighbours_ang": "6 Pt at 2.746, 6 Pt at 2.753", "move_off_the_site_ang": 0.0, "bader_charge_e": 1.92}}], "change_in_the_fault's_energy_for_each_percent_of_those_sites_mJ_per_m2": {"about": "It's an estimate for dilute guests spread at random, with no segregation. One part sums the energies on the 5 atomic planes of Pt nearest the fault, and is uncertain by about 2.1, from the reference alone. The other is from the fault's own stress, as each per cent changes the lattice by +0.033%, taken as alike along all axes.", "r2SCAN": -4.3, "its_parts": {"from_the_sites": -4.9, "from_the_lattice": 0.6}}, "relaxation_volume_at_the_reference_from_the_cell's_pressure_r2SCAN_ang3": 1.5, "clean_fault_r2SCAN": {"energy_mJ_per_m2": 163, "expansion_along_the_normal_ang": 0.04, "volume_for_each_site_ang3": 15.34}, "perfect_crystal_r2SCAN": {"space_group": "Fm-3m (225)", "unstrained_cell_to_which_the_indices_refer": {"a_ang": 3.942, "b_ang": 3.942, "c_ang": 3.942, "alpha": 90.0, "beta": 90.0, "gamma": 90.0}, "bulk_modulus_at_fixed_shape_and_sites_GPa": 271}, "structures_r2SCAN": {"about": "The atoms are those nearest the guest, in Å from it, with z along the fault's normal.", "cell_ang": [[8.361, -4.827, 0.0], [0.0, 9.655, 0.0], [0.0, 0.0, 36.49]], "at_a_height_of_0.0_ang": ["Ta 0.000 0.000 0.000", "Pt -1.374 0.793 -2.247", "Pt -1.374 0.793 2.247", "Pt 0.000 -1.587 -2.247", "Pt 0.000 -1.587 2.247", "Pt 1.374 0.793 -2.247", "Pt 1.374 0.793 2.247", "Pt 1.371 2.394 0.000", "Pt 2.759 -0.010 0.000", "Pt -1.388 -2.384 0.000", "Pt 1.388 -2.384 0.000", "Pt -2.759 -0.010 0.000", "Pt -1.371 2.394 0.000", "Pt -2.814 -1.625 -2.304", "Pt -2.814 -1.625 2.304", "Pt 2.814 -1.625 -2.304", "Pt 2.814 -1.625 2.304", "Pt 0.000 3.250 -2.304", "Pt 0.000 3.250 2.304", "Pt 4.168 2.407 0.000", "Pt 0.000 -4.813 0.000", "Pt -4.168 2.407 0.000", "Pt -1.394 -0.805 -4.544", "Pt -1.394 -0.805 4.544", "Pt 0.000 1.610 -4.544", "Pt 0.000 1.610 4.544", "Pt 1.394 -0.805 -4.544", "Pt 1.394 -0.805 4.544", "Pt 4.167 0.790 -2.303", "Pt 4.167 0.790 2.303"], "at_the_reference": ["Ta 0.000 0.000 0.000", "Pt 1.374 0.794 -2.241", "Pt -1.374 -0.794 2.241", "Pt 1.374 -0.794 2.241", "Pt 0.000 -1.587 -2.241", "Pt 0.000 1.587 2.241", "Pt -1.374 0.794 -2.241", "Pt 1.377 2.384 0.000", "Pt 2.753 0.000 0.000", "Pt -1.377 -2.384 0.000", "Pt 1.377 -2.384 0.000", "Pt -2.753 0.000 0.000", "Pt -1.377 2.384 0.000", "Pt 2.815 1.625 2.283", "Pt -2.815 -1.625 -2.283", "Pt 0.000 -3.250 2.283", "Pt 2.815 -1.625 -2.283", "Pt -2.815 1.625 2.283", "Pt 0.000 3.250 -2.283", "Pt 1.396 0.806 4.531", "Pt -1.396 -0.806 -4.531", "Pt 0.000 -1.611 4.531", "Pt 1.396 -0.806 -4.531", "Pt -1.396 0.806 4.531", "Pt 0.000 1.611 -4.531", "Pt -4.165 -0.789 2.273", "Pt 2.766 3.213 -2.273", "Pt -2.766 -3.213 2.273", "Pt 4.165 0.789 -2.273", "Pt -1.399 -4.002 -2.273"]}, "notes_on_the_results": {"doubts": ["The two farthest sites differ by 0.018 eV, or 40% of the largest energy near the fault, so the reference is that uncertain."]}, "run_times": ["r²SCAN relaxation of the perfect crystal, in the DFT code (1 atoms): 16 s on 8 vCPUs (AMD EPYC).", "r²SCAN relaxation of a fault, with single points of it and of the perfect crystal, in the DFT code, in which at least one calculation stopped for want of memory (16 atoms): 1,510 s on 16 vCPUs (Intel Xeon).", "a search of a guest's sites and forms on the learned potential PET-MAD (192 atoms): 77 s on 16 vCPUs (AMD EPYC).", "r²SCAN runs of the wide cell without a guest, in the DFT code (192 atoms): 184 s on 16 vCPUs (AMD EPYC 9755).", "r²SCAN runs of the wide cell without a guest, in the DFT code (192 atoms): 38 s on one H100.", "r²SCAN relaxation and single point of a guest at one site, in the DFT code, 3 runs (192 atoms): 88 to 102 s each on one H100.", "r²SCAN relaxation and single point of a guest at one site, in the DFT code, 2 runs (192 atoms): 1,943 to 2,548 s each on 32 vCPUs (AMD EPYC, Intel Xeon).", "PBEsol search for the perfect crystal's volume, in the DFT code (1 atoms): 5 s on 8 vCPUs (AMD EPYC).", "PBEsol single points on r²SCAN's structures, in the DFT code, 3 runs (192 atoms): 841 to 1,184 s each on 16 vCPUs (Intel Xeon, Intel Xeon 6975P-C, Intel Xeon Platinum 8488C).", "RPBE search for the perfect crystal's volume, in the DFT code (1 atoms): 5 s on 8 vCPUs (AMD EPYC).", "RPBE single points on r²SCAN's structures, in the DFT code, 3 runs (192 atoms): 898 to 1,048 s each on 16 vCPUs (AMD EPYC 9755, Intel Xeon 6975P-C)."]}